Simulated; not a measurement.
{"conductor": "Al (fcc)", "boundary": "Σ7 (321)[-111] symmetric tilt boundary", "disorientation_deg": 38.2, "guest": "Cu", "series": ["The resistance that guests add to the Σ7 (321)[-111] symmetric tilt boundary of Al (fcc)", "The resistance that Cu adds to conductors' grain boundaries"], "method": "Landauer transmission at zero bias between two semi-infinite perfect crystals, from plane-wave PAW DFT in our DFT code, in r²SCAN, PBEsol and LAK (the meta-GGA of Lebeda, Aschebrock and Kümmel), all on one structure. The junction's potential comes from a slab of 94 atoms, with about 15 Å or more of each crystal, k-points that span 38 Å or more, a Gaussian smearing of 0.1 eV and no search for lower electronic states. Each crystal's potential comes from a bulk run of its own. The plane waves fade out smoothly around 450 eV in r²SCAN, 360 eV in PBEsol and 570 eV in LAK. The conductance per area, G, is averaged over the electrons' energies at 300 K, with the atoms at rest, and is summed over 1,053 inequivalent k-points in r²SCAN, which the program refined. With G₁ and G₂ the perfect crystals' ballistic conductances, the specific resistance is 1/G − (1/G₁ + 1/G₂)/2, a formula that takes the arriving electrons' directions to be randomised. 1 fΩ m² is 10⁻¹⁵ Ω m². Those sizes and methods are of the cell with 3.35 guests per nm². The clean boundary has the same cutoffs, in its own repeat.", "structure_found_by": "The clean boundary is flat, ordered and at 0 K. 1,942 trials on interatomic potentials, ranked by the learned potential PET-MAD, proposed its forms. r²SCAN relaxed the best in a periodic bicrystal, whose boundaries are about 14 Å apart, and this is the lowest that ended soundly, or the simplest that ties with it. It was then set between two perfect crystals at r²SCAN's lattice, which were held at the offset of that bicrystal's grains, and r²SCAN relaxed the 21 Å between them again, in a slab with about 7 Å or more of each. At 0.84 guests per nm², a learned potential proposed the guest's sites, r²SCAN relaxed 8 of them, and the lowest sound one was taken. Each denser cell starts from that site in a smaller repeat, with no new search, so it needn't be the lowest form at its coverage, and whether it would form wasn't calculated. Every cell was relaxed as a bicrystal with guests at one of its two boundaries, whose grains could part and slide, and then between perfect crystals as the clean one was. The guests are an ordered array, and not a random one. The dilute guest had no moment over 0.1 μB, so no cell has spin.", "tests": "On 15 ordered grain boundaries in 11 conductors, 25 Å of each crystal in the slab changed the resistance by at most 0.5%. Relaxing a region about 10 Å thicker around each of those boundaries changed its resistance by at most 2%. As a second code, SIESTA with TBtrans repeated 200 of our smaller ordered boundaries in PBEsol, on the same structures and by the same formula. Of those, 95 had a guest, and 183 were drawn at random. It gave no result on 2 more. Our DFT code's whole resistance differed from SIESTA's by a median 1.3%, and by at most 20%. In seven null tests, in which the guest was the host's own atom in a shaken supercell, the resistance came within 1.5% of the clean boundary's, and our margin for a real change is twice that. Without the refined run, what the guests add in the main method moved by a median 0.2% of the clean boundary's resistance, and by at most 3%, in 51 cells of 19 cases. A null test at copper's coherent twin was then 3.6% off, so without that run the margin is 7% at a boundary that reflects under a tenth.", "lab_check": "We found no usable measurement of what a known amount of an impurity adds to a boundary's resistance. On elemental metals' clean boundaries this method missed its lab check, as in earlier studies, since real polycrystals resisted up to several times as much.", "the_dilute_site": {"about": "In r²SCAN, PBEsol and RPBE, on r²SCAN's structures, scaled to each method's lattice, at a fixed length and at 0 K. A negative energy favours the boundary over the guest's lowest site in the bulk. In 20 tests, twice the area moved such an energy by about 0.04 eV on average (3 to 6% of the mean size), and by 0.2 eV at most. The lab check above isn't of these energies.", "sort": "in place of Al", "distance_from_the_boundary's_plane_A": 0.59, "segregation_energy_eV": {"r²SCAN": -0.45, "PBEsol": -0.43, "RPBE": -0.35}}, "by_coverage": [{"guests_per_nm2": 0.84, "guests'_spacing_along_their_rows_and_between_those_A": [10.2, 11.7], "doubts": ["Some of these results are doubtful; see the notes after them."], "results": {"r²SCAN": {"specific_resistance_fOhm_m2": 0.384, "conductance_per_fOhm_m2": 0.9096, "perfect_crystal's_ballistic_conductance_per_fOhm_m2": 1.4, "percent_of_channels_reflected": 35.0, "program's_estimate_of_the_k_sum's_error_in_the_conductance_percent": 0.8}, "PBEsol": {"specific_resistance_fOhm_m2": 0.333, "conductance_per_fOhm_m2": 0.9903, "perfect_crystal's_ballistic_conductance_per_fOhm_m2": 1.48, "percent_of_channels_reflected": 33.0, "program's_estimate_of_the_k_sum's_error_in_the_conductance_percent": 0.8}, "LAK": {"specific_resistance_fOhm_m2": 0.398, "conductance_per_fOhm_m2": 0.8867, "perfect_crystal's_ballistic_conductance_per_fOhm_m2": 1.37, "percent_of_channels_reflected": 35.3, "program's_estimate_of_the_k_sum's_error_in_the_conductance_percent": 0.8}}, "clean_boundary's_specific_resistance_fOhm_m2": {"r²SCAN": 0.375, "PBEsol": 0.325, "LAK": 0.389}, "added_resistance_fOhm_m2": {"r²SCAN": 0.009, "PBEsol": 0.008, "LAK": 0.009}, "added_as_percent_of_the_clean": {"r²SCAN": 3, "PBEsol": 3, "LAK": 2}, "agreement": "The change is within our margin of 3% in every method.", "in_r²SCAN": {"guest's_neighbours_within_1.25_times_its_shortest_bonds_A": {"Al": [2.49, 2.5, 2.53, 2.58, 2.59, 2.64, 2.64, 2.7, 3.0]}, "widening_over_the_clean_boundary_A": -0.06, "grains'_slide_from_the_start_A": 0.03, "largest_change_in_a_distance_under_3.5_A_from_the_start_A": 0.1, "guest's_Bader_charge_e": "left out, as the program doubted its basins"}, "notes_on_the_results": {"doubts": ["In r²SCAN and PBEsol and LAK this cell or the clean one lacks the second, refined self-consistent run, so their difference is less sure."]}}, {"guests_per_nm2": 3.35, "guests'_spacing_along_their_rows_and_between_those_A": [4.9, 6.1], "doubts": ["Some of these results are doubtful; see the notes after them."], "results": {"r²SCAN": {"specific_resistance_fOhm_m2": 0.426, "conductance_per_fOhm_m2": 0.8761, "perfect_crystal's_ballistic_conductance_per_fOhm_m2": 1.4, "percent_of_channels_reflected": 37.3, "program's_estimate_of_the_k_sum's_error_in_the_conductance_percent": 0.6}, "PBEsol": {"specific_resistance_fOhm_m2": 0.379, "conductance_per_fOhm_m2": 0.9469, "perfect_crystal's_ballistic_conductance_per_fOhm_m2": 1.48, "percent_of_channels_reflected": 35.9, "program's_estimate_of_the_k_sum's_error_in_the_conductance_percent": 0.7}, "LAK": {"specific_resistance_fOhm_m2": 0.438, "conductance_per_fOhm_m2": 0.8561, "perfect_crystal's_ballistic_conductance_per_fOhm_m2": 1.37, "percent_of_channels_reflected": 37.5, "program's_estimate_of_the_k_sum's_error_in_the_conductance_percent": 0.6}}, "clean_boundary's_specific_resistance_fOhm_m2": {"r²SCAN": 0.375, "PBEsol": 0.325, "LAK": 0.389}, "added_resistance_fOhm_m2": {"r²SCAN": 0.051, "PBEsol": 0.054, "LAK": 0.049}, "added_as_percent_of_the_clean": {"r²SCAN": 14, "PBEsol": 17, "LAK": 13}, "agreement": "All 3 methods with a value have it raise the resistance, by 13% to 17%.", "in_r²SCAN": {"guest's_neighbours_within_1.25_times_its_shortest_bonds_A": {"Al": [2.45, 2.47, 2.53, 2.53, 2.62, 2.68, 2.69, 2.74, 2.9]}, "widening_over_the_clean_boundary_A": -0.16, "grains'_slide_from_the_start_A": 0.34, "largest_change_in_a_distance_under_3.5_A_from_the_start_A": 0.18, "guest's_Bader_charge_e": "left out, as the program doubted its basins"}, "notes_on_the_results": {"doubts": ["In r²SCAN and PBEsol and LAK this cell or the clean one lacks the second, refined self-consistent run, so their difference is less sure."]}}], "the_boundary": {"about": "In r²SCAN, for the clean boundary in the periodic bicrystal. A bond joins atoms within 3.41 Å. An atom is disturbed if its neighbours lie, as a root mean square, over a tenth of the shortest bond from their places in either grain.", "lattice_constants_A": [3.995, 3.995, 3.995], "energy_J_m2": 0.642, "excess_volume_A3_per_A2": 0.44, "repeat's_area_A2": 29.9, "the_boundary's_plane_is": "no mirror or glide plane", "disturbed_atoms_per_nm2": 33.5, "net_bonds_missing_per_nm2": 13.4, "shortest_distances_A": {"bicrystal": {"Al–Al": 2.61}, "bulk": {"Al–Al": 2.82}}}, "structure_at_3.35_guests_per_nm2": {"guest's_place_among_the_atoms_between_counted_from_0": 19, "repeat_in_the_plane_A": [[4.6126, 4.3147, 0.0], [-2.3063, 4.3147, 0.0]], "lower_crystal": {"fills_the_heights_below_A": 3.703, "vectors_A": [[-2.3063, 4.3147, 0.0], [-4.6126, -4.3147, 0.0], [0.0, -2.7738, 0.5338]], "atoms_A": [["Al", 0.815, 7.148, 7.173]]}, "atoms_between_A": [["Al", 3.124, 6.529, 3.97], ["Al", 3.125, 3.755, 4.51], ["Al", 0.824, 5.291, 5.036], ["Al", 0.83, 2.518, 5.567], ["Al", -1.472, 4.059, 6.099], ["Al", 3.137, 5.598, 6.637], ["Al", 0.835, 7.136, 7.157], ["Al", 0.831, 4.36, 7.702], ["Al", 0.834, 1.589, 8.231], ["Al", -1.468, 3.128, 8.781], ["Al", 3.13, 4.659, 9.295], ["Al", 0.833, 6.226, 9.816], ["Al", 0.831, 3.433, 10.385], ["Al", -1.488, 4.987, 10.872], ["Al", 3.144, 6.502, 11.429], ["Al", 3.094, 3.784, 12.03], ["Al", 0.815, 5.36, 12.437], ["Al", 0.773, 2.469, 13.129], ["Al", -1.47, 4.031, 13.429], ["Cu", 1.115, 4.43, 14.686], ["Al", 0.94, 7.113, 14.693], ["Al", 3.419, 5.635, 14.979], ["Al", -1.27, 4.1, 15.991], ["Al", 0.991, 2.545, 16.366], ["Al", 1.035, 5.398, 16.958], ["Al", 3.311, 3.817, 17.414], ["Al", 3.333, 6.548, 17.969], ["Al", -1.283, 5.038, 18.553], ["Al", 1.026, 3.497, 19.036], ["Al", 1.031, 6.288, 19.596], ["Al", 3.326, 4.729, 20.121], ["Al", -1.278, 3.195, 20.648], ["Al", 1.017, 1.664, 21.19], ["Al", 1.012, 4.439, 21.722], ["Al", 1.011, 7.212, 22.255], ["Al", 3.304, 5.672, 22.783], ["Al", -1.31, 4.134, 23.309], ["Al", 0.989, 2.599, 23.848]], "upper_crystal": {"fills_the_heights_above_A": 24.117, "vectors_A": [[2.3063, -4.3147, 0.0], [4.6126, 4.3147, 0.0], [0.0, 2.7738, 0.5338]], "atoms_A": [["Al", 0.979, 1.68, 21.181]]}}, "run_times": ["r²SCAN relaxation between two leads, in our DFT code (64 atoms): 8 s on one H200.", "r²SCAN relaxation of a bicrystal and its third vector, in our DFT code (208 atoms): 13 s on one H100.", "r²SCAN relaxation of a bicrystal and its third vector, in our DFT code (208 atoms): 33 s on 32 vCPUs (AMD EPYC).", "r²SCAN relaxation between two leads, in our DFT code, 2 runs (64 to 256 atoms): 48 to 94 s each on 32 vCPUs (AMD EPYC, Intel Xeon).", "r²SCAN transmission in our DFT code (376 atoms): 436 s on one H100.", "PBEsol transmission in our DFT code (376 atoms): 321 s on one H100.", "LAK transmission in our DFT code (376 atoms): 520 s on one H100.", "r²SCAN transmission in our DFT code, 2 runs (94 atoms): 544 to 1,075 s each on 32 vCPUs (AMD EPYC, AMD EPYC 9755).", "PBEsol transmission in our DFT code, 2 runs (94 atoms): 374 to 418 s each on 32 vCPUs (AMD EPYC).", "LAK transmission in our DFT code, 2 runs (94 atoms): 808 to 950 s each on 32 vCPUs (AMD EPYC, Intel Xeon).", "r²SCAN relaxation of a bicrystal and its third vector, in our DFT code, 2 runs (52 atoms): 36 to 55 s each on 16 vCPUs (Intel Xeon, Intel Xeon Platinum 8488C)."]}